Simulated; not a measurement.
{"formula": "PaOBr2", "space_group": "R3m", "property": "magnetic ground state among collinear orders", "method": {"name": "r²SCAN+rVV10", "program": "dft", "known_error": "On compounds of Ce, Yb and the actinides in our tests, it told rightly whether a magnet has a net moment or is an antiferromagnet in 29 of 41, and gave moments to 30 of 43 that have no magnetic order. Its competing phases and elements may have used any of our builds. Put on one zero, their energies agreed within 0.13 meV per atom in nine of ten, but about one magnetic run in fifty ended in another state."}, "notes": ["The moments are spins alone, and a site's is that within a sphere whose radius is about 0.4 of its atom's shortest bond.", "The values with spin–orbit coupling rest on a further run, with no atom moved and the spins started along c. All the others leave it out.", "The polarisation is averaged over about 0.1 eV.", "Few compounds of Pa have been made, so a missing competing phase is likelier than usual.", "A partly filled 5f shell has several states in r²SCAN, and a calculation can end in one that is up to 0.1 eV per atom above the lowest, with another gap and another ranking of the magnetic orders.", "The moments on protactinium are the spins alone, without the orbital moment, which opposes the spin and is usually as large or larger. The real moments on protactinium, and their order, may be quite different, or they may vanish.", "r²SCAN+rVV10 can give a metal moments that are too large, or that the real one lacks, and can choose the wrong order."], "caution": "Some of these results are doubtful; see the notes after them.", "values": {"magnetic_order": "ferromagnetic", "kind_of_order_is_decided_in_this_method": false, "net_moment_μB_per_formula_unit": 1.0, "magnetisation_T": 0.12, "site_moments_μB": {"Pa": 0.64}, "spin_polarisation_at_fermi_level_percent": 100, "whole_band_gap_of_the_insulating_spin_eV": 3.03, "with_spin_orbit": {"sizes_of_spin_moments_μB": {"Pa": 0.58}, "net_spin_moment_μB_per_formula_unit": 0.94}, "without_it_on_the_same_k_points": {"sizes_of_spin_moments_μB": {"Pa": 0.64}, "net_spin_moment_μB_per_formula_unit": 1.0}, "list_of_orders": [{"order": "parallel spins", "energy_meV_per_magnetic_atom": 0}, {"order": "spins opposed in none of the Pa–Pa pairs at 3.83 Å, none at 6.64 Å and all at 7.76 Å", "energy_meV_per_magnetic_atom": 0.3}, {"order": "spins opposed in 1/3 of the Pa–Pa pairs at 3.83 Å, 2/3 at 6.64 Å and 1/6 at 7.76 Å (0.3 to 0.6 μB on Pa)", "energy_meV_per_magnetic_atom": 44}, {"order": "spins opposed in 2/3 of the Pa–Pa pairs at 3.83 Å, 1/3 at 6.64 Å and 1/3 at 7.76 Å (0.4 μB on Pa)", "energy_meV_per_magnetic_atom": 72}]}, "structure": {"cell": {"a": 3.834, "c": 22.302}, "sites": [["Pa", "3a", 0, 0, 0], ["O", "3a", 0, 0, 0.3333], ["Br", "3a", 0, 0, 0.5703], ["Br", "3a", 0, 0, 0.763]], "relaxed_in": "r²SCAN+rVV10", "starting_structure": "a calculated one from the Alexandria database"}, "ground_state": {"method": "r²SCAN+rVV10", "program": "dft", "energy_above_hull_meV_per_atom": 0}, "notes_on_the_results": {"notes": ["By their coarse meshes of k-points, the list's energies can be several meV off.", "The magnetic order is undecided, since the lowest states are too close to rank with confidence. One of them has opposed spins and no net moment, and the values are for another.", "This is the lowest state found from 11 collinear starts. The list's distances and energies, per Pa, are from rougher runs with fewer k-points, on the structure relaxed from parallel spins. With the two compared states relaxed and with the full k-points, the best other state lies 0.3 meV per Pa higher. The list leaves out further states, from +80 up.", "It is a half-metal, with its gap in the minority spin. r²SCAN puts the filled 5f levels of protactinium too high and the empty ones too low, which can close a gap, and then makes its magnetic order and spin polarisation unreliable. Such salts are usually insulators, so the real crystal may well have a gap.", "Spin–orbit coupling takes the ground state's density of states at the Fermi level from 0.05 to 0.11 per eV per atom."]}}